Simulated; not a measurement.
{"series": "A free film of a compound in the phase non-polar orthorhombic (Pbcn) with (001) faces, 2 layers of cations thick, at its crystal's own lattice, bare", "what_changes": "the compound", "about": "These values are gathered from the members' own records, and the series may have further members that aren't given here. A pair of members is compared in the methods that have both. The methods disagree on it if two put it in opposite orders, each by more than any stated margin, and it's otherwise too close to tell if one is within that margin. Signs are counted likewise. A percentage is null where the mean size is within the margin. Agreement between methods doesn't show that they're right.", "quantities": [{"quantity": "the film's energy over the compound's usual crystal, in meV per cation", "methods_and_checks": ["Single points, in VASP unless another code is named, on r²SCAN+rVV10 structures that the learned potential PET-MAD searched, at 0 K with static nuclei. One-shot HSE06 is HSE06's energy and levels on r²SCAN+rVV10's orbitals, without self-consistency. r²SCAN+rVV10's bare surface energies, as means over Wulff shapes, against 17 measured on oxides, nearly all by calorimetry on powders: 28% off on average (our mark is 25%), and 7 are too large in size; the changes between them are 79% off (mark 50%), and 37 of 49 go the right way. This missed our marks. The measurements disagree too: monoclinic ZrO2 has 3.45 J/m² by its heat of solution (Radha et al., 2009), and 1.93 by that of adsorbing water (Drazin and Castro, 2015). r²SCAN+rVV10's shifts of the outer atoms, against 18 from diffraction on TiO2, Al2O3, MgO and ZnO: 64% off on average (our mark is 40%), and 12 are too large in size; 16 of 18 have the right sign. This missed our marks. A search with twice the effort, from another seed, found a lower form, by over 0.02 J/m², in 0 of 40 bare films that keep their phase. The largest gain was 0.00 J/m², or 0% of their mean surface energy. The records give the forms so found, but a film with no such start may have missed as much."], "members": [{"member": "HfO2", "note": "It has left its phase, as it was cut.", "r²SCAN+rVV10": 1603.3, "r²SCAN": 1387.9, "PBEsol": 1322.1, "LDA": 1556.0, "one-shot HSE06": 1228.7, "HSE06": 1223.8}, {"member": "ZrO2", "note": "It has left its phase, as it was cut. ZrO2's free Pbcn crystal isn't quite a minimum in r²SCAN+rVV10. ", "r²SCAN+rVV10": 1437.9, "r²SCAN": 1238.5, "PBEsol": 1188.6, "LDA": 1425.9, "one-shot HSE06": 1105.0, "HSE06": 1105.1}, {"member": "Hf0.5Zr0.5O2", "note": "It has left its phase, as it was cut.", "r²SCAN+rVV10": 1526.3, "r²SCAN": 1318.4, "PBEsol": 1261.6, "LDA": 1497.1, "one-shot HSE06": 1173.2, "HSE06": 1170.3}], "agreement": {"margin": 3.0, "all methods": {"on_each_member's_sign": {"agree": 3, "disagree": 0}, "on_each_pair's_order": {"agree": 3, "disagree": 0}}, "r²SCAN against r²SCAN+rVV10": {"on_each_member's_sign": {"agree": 3, "disagree": 0}, "on_each_pair's_order": {"agree": 3, "disagree": 0}, "mean_difference": -208.0, "mean_absolute_difference_as_percent_of_the_mean_size": 13.6, "mean_absolute_difference_in_changes_between_members_as_percent_of_their_mean_size": 9.7}, "PBEsol against r²SCAN+rVV10": {"on_each_member's_sign": {"agree": 3, "disagree": 0}, "on_each_pair's_order": {"agree": 3, "disagree": 0}, "mean_difference": -265.0, "mean_absolute_difference_as_percent_of_the_mean_size": 17.4, "mean_absolute_difference_in_changes_between_members_as_percent_of_their_mean_size": 19.3}, "LDA against r²SCAN+rVV10": {"on_each_member's_sign": {"agree": 3, "disagree": 0}, "on_each_pair's_order": {"agree": 3, "disagree": 0}, "mean_difference": -29.5, "mean_absolute_difference_as_percent_of_the_mean_size": 1.9, "mean_absolute_difference_in_changes_between_members_as_percent_of_their_mean_size": 21.3}, "one-shot HSE06 against r²SCAN+rVV10": {"on_each_member's_sign": {"agree": 3, "disagree": 0}, "on_each_pair's_order": {"agree": 3, "disagree": 0}, "mean_difference": -354.0, "mean_absolute_difference_as_percent_of_the_mean_size": 23.2, "mean_absolute_difference_in_changes_between_members_as_percent_of_their_mean_size": 25.2}, "HSE06 against r²SCAN+rVV10": {"on_each_member's_sign": {"agree": 3, "disagree": 0}, "on_each_pair's_order": {"agree": 3, "disagree": 0}, "mean_difference": -356.0, "mean_absolute_difference_as_percent_of_the_mean_size": 23.4, "mean_absolute_difference_in_changes_between_members_as_percent_of_their_mean_size": 28.2}}}, {"quantity": "the film's gap, in eV", "methods_and_checks": ["Single points, in VASP unless another code is named, on r²SCAN+rVV10 structures that the learned potential PET-MAD searched, at 0 K with static nuclei. One-shot HSE06 is HSE06's energy and levels on r²SCAN+rVV10's orbitals, without self-consistency. The crystals' ionisation energies in HSE06, one-shot or self-consistent, against 9 from photoemission on oxides and GaN: 7% off on average (our mark is 10%), and 3 are too large in size; the changes between them are 71% off (mark 50%), and 24 of 27 go the right way. This missed our marks. A search with twice the effort, from another seed, found a lower form, by over 0.02 J/m², in 0 of 40 bare films that keep their phase. The largest gain was 0.00 J/m², or 0% of their mean surface energy. The records give the forms so found, but a film with no such start may have missed as much. One-shot gaps are wider than self-consistent ones by 10% in TiO2, 32% in CeO2, and within 5% of them in our other compounds that had both."], "members": [{"member": "HfO2", "note": "It has left its phase, as it was cut.", "r²SCAN+rVV10": 4.75, "one-shot HSE06": 5.78, "HSE06": 5.68}, {"member": "ZrO2", "note": "It has left its phase, as it was cut. ZrO2's free Pbcn crystal isn't quite a minimum in r²SCAN+rVV10. ", "r²SCAN+rVV10": 4.51, "one-shot HSE06": 5.72, "HSE06": 5.61}, {"member": "Hf0.5Zr0.5O2", "note": "It has left its phase, as it was cut.", "r²SCAN+rVV10": 4.67, "one-shot HSE06": 5.89, "HSE06": 5.77}], "agreement": {"margin": 0.05, "all methods": {"on_each_member's_sign": {"agree": 3, "disagree": 0}, "on_each_pair's_order": {"agree": 2, "disagree": 1}}, "one-shot HSE06 against r²SCAN+rVV10": {"on_each_member's_sign": {"agree": 3, "disagree": 0}, "on_each_pair's_order": {"agree": 2, "disagree": 1}, "mean_difference": 1.15, "mean_absolute_difference_as_percent_of_the_mean_size": 24.8, "mean_absolute_difference_in_changes_between_members_as_percent_of_their_mean_size": 79.2}, "HSE06 against r²SCAN+rVV10": {"on_each_member's_sign": {"agree": 3, "disagree": 0}, "on_each_pair's_order": {"agree": 2, "disagree": 1}, "mean_difference": 1.04, "mean_absolute_difference_as_percent_of_the_mean_size": 22.5, "mean_absolute_difference_in_changes_between_members_as_percent_of_their_mean_size": 70.8}}}]}